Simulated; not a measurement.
{"formula": "Dy2Re3Si5", "space_group": "P4/mnc", "property": "electric field gradients and quadrupole couplings", "method": {"name": "r²SCAN", "program": "our DFT code", "known_error": "In our tests on 74 crystals, 83 quadrupole couplings of various elements lay typically 10% from the measured ones, and within 25% four times in five, though small ones can be far off."}, "notes": ["The gradients are for atoms at rest. Vzz is the tensor's principal value of largest size. A coupling is the size of eQVzz/h, for the isotope's tabulated quadrupole moment Q (Stone, IAEA, INDC(NDS)-0833, 2021). A site's number counts its element's sites in the structure's order. The gradients are calculated with harder PAW data than usual, which can change the gradients at elements other than Re by about a tenth.", "Spin–orbit coupling is left out, which can move the gradients at and beside Re. In our tests it moved some heavy elements' by next to nothing, and Bi's in Bi₂Se₃ by over half.", "In our tests on five metals of lanthanides with 4f in the core, each relaxed in both codes, our DFT code's and VASP's gradients at atoms other than the lanthanide and Pt differed by up to a quarter, and small ones and their asymmetries by more.", "Any hyperfine field from the 4f moments of Dy is left out.", "The remaining notes are on the crystal's structure and ground state.", "Dy is calculated as trivalent, with its 4f electrons held in the core, so their moment and levels are left out. Its PAW file is pslibrary's, regenerated with an added f projector that was set by agreement with VASP.", "The ground state's values with spin–orbit coupling are our DFT code's without it, plus the changes that VASP finds in r²SCAN, since our DFT code can't add it with our PAW files that hold 4f electrons in the core."], "caution": "Some of these results are doubtful; see the notes after them.", "values": {"sites": {"Dy": {"Vzz_1e21_V_per_m2": null}, "Re1": {"Vzz_1e21_V_per_m2": -6.62, "asymmetry": 0.17, "Vzz_axis": "along c (towards a neighbouring Re)", "isotope": "187Re", "quadrupole_coupling_size_MHz": 311, "highest_NQR_line_MHz": 92.7}, "Re2": {"Vzz_1e21_V_per_m2": -13.9, "asymmetry": 0.71, "Vzz_axis": "at right angles to c (towards a neighbouring Si)", "isotope": "187Re", "quadrupole_coupling_size_MHz": 653, "highest_NQR_line_MHz": 181}, "Si1": {"Vzz_1e21_V_per_m2": 3.75, "asymmetry": 0.0}, "Si2": {"Vzz_1e21_V_per_m2": 5.68, "asymmetry": 0.52}, "Si3": {"Vzz_1e21_V_per_m2": -4.32, "asymmetry": 0.21}}}, "structure": {"cell": {"a": 10.942, "c": 5.502}, "sites": [["Dy", "8h", 0.0781, 0.2376, 0], ["Re", "4d", 0, 0.5, 0.25], ["Re", "8h", 0.3527, 0.6243, 0], ["Si", "4e", 0, 0, 0.2465], ["Si", "8g", 0.1721, 0.6721, 0.25], ["Si", "8h", 0.1859, 0.4736, 0]], "relaxed_in": "r²SCAN", "starting_structure": "a calculated one from the Materials Project"}, "ground_state": {"method": "r²SCAN", "program": "our DFT code", "energy_above_hull_meV_per_atom": 0, "magnetic_order_without_4f_moments": "none"}, "notes_on_the_results": {"notes": ["In 10²¹ V/m², Vzz comes out as +14.0 (asymmetry 0.25) at Dy. That isn't given as a value, since the 4f electrons are frozen as a round shell, which leaves out their own gradient.", "By Löwdin's projections, Re1's d orbitals hold 6.20 electrons, and dxy + dx²−y² − (dxz + dyz)/2 − dz² is +0.23, with z along the axis of Vzz; Re2's d orbitals hold 6.32 electrons, and dxy + dx²−y² − (dxz + dyz)/2 − dz² is −0.08, with z along the axis of Vzz. These counts move charge from anions to cations, so they compare only between sites with like neighbours, and to about 0.03 electron. A positive imbalance makes Vzz more positive, but uneven p orbitals, which aren't counted, often outweigh it.", "At Si1, Si2 and Si3, a coarser mesh of k-points may change the gradient by up to a quarter, or by 0.04 × 10²¹ V/m² where it is small."]}, "run_times": {"this_property": ["Our DFT code, r²SCAN single point with electric field gradients, 2 runs (40 atoms, 800 eV cutoff): 60 s (80 k-points) and 88 s (160 k-points) on 16 vCPUs (AMD EPYC).", "Our DFT code, r²SCAN single point (40 atoms, 160 k-points): 53 s on 16 vCPUs (AMD EPYC).", "Together these used 54 vCPU-minutes."]}}